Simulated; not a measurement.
{"formula": "Al2Si4O11", "space_group": "P-1", "property": "point defect", "of": {"defect": "P on Si's site", "site": ["Si", "2i", 0.2324, 0.5103, 0.7021]}, "method": {"name": "r²SCAN+rVV10 supercell at one k-point, searched from several starting structures in PBEsol, corrected for its size, and set against HSE06's band edges", "program": "VASP 6.6.1, with our DFT code for the band edges and the permittivity, and pydefect 0.10.1 for the correction", "known_error": "Twenty donors' levels were 0.15 eV from measured ones on average, but the seven deeper than 0.1 eV were 0.4 off and the worst 1.4; formation energies were 0.5 eV off for Schottky and Frenkel pairs, nearly all in halides, and a like calculation of neutral oxygen vacancies was 0.8 eV off."}, "notes": ["The remaining notes are on the crystal's structure and ground state.", "The gap in r²SCAN+rVV10 is typically 20 to 30% too narrow, by our tests."], "caution": "Some of these results are doubtful; see the notes after them.", "structure": {"cell": {"a": 5.182, "b": 5.189, "c": 9.364, "alpha": 85.86, "beta": 79.27, "gamma": 61.36}, "sites": [["Al", "2i", 0.1879, 0.1873, -0.0002], ["Si", "2i", 0.2324, 0.5103, 0.7021], ["Si", "2i", 0.4129, 0.137, 0.2993], ["O", "1a", 0, 0, 0], ["O", "2i", 0.0613, 0.2812, 0.3687], ["O", "2i", 0.1163, 0.4895, 0.8749], ["O", "2i", 0.3998, 0.1813, 0.6319], ["O", "2i", 0.461, 0.6432, 0.6755], ["O", "2i", 0.449, 0.0757, 0.1259]], "relaxed_in": "r²SCAN+rVV10", "starting_structure": "a measured one from the Crystallography Open Database"}, "values": {"host_band_gap_eV": 6.12, "stable_charges": [1, -1], "transition_levels": [{"charges": "+1/-1", "above_valence_band_eV": 4.5, "below_conduction_band_eV": 1.62}], "formation_energy_with_fermi_level_at_valence_band_top_eV": {"+1": -1.76, "0": 3.0, "-1": 7.24}, "formation_energy_with_fermi_level_in_mid_gap_eV": 1.3, "growth_for_these_energies": {"favours_the_defect": "most", "chemical_potentials_from_elements_at_0_K_eV": {"P": 0.0, "Si": -2.08}, "in_equilibrium_with": ["the phases into which the crystal would decompose, in its place", "elemental P", "solid SiO₂ from the Materials Project", "solid AlPO₄ from the Materials Project"]}, "capture_of_a_carrier": {"charge_before": -1, "captures": "hole", "zero_phonon_line_eV": 4.24, "relaxation_energy_eV": 1.93, "mean_phonon_energy_meV": 70, "huang_rhys_factor": 27.6, "classical_barrier_to_nonradiative_capture_eV": 0.69, "emission_peak_if_radiative_eV": 2.3, "emission_width_at_300_K_eV": 0.93}}, "ground_state": {"method": "r²SCAN+rVV10", "program": "our DFT code", "energy_above_hull_meV_per_atom": 56, "magnetic_order": "none"}, "notes_on_the_results": {"notes": ["Charges from +1 to −1 were calculated, in a supercell of 68 atoms whose images lie 10.4 Å apart. There, at one mean-value k-point, away from Γ, VASP relaxed ten defect structures with PBEsol, and then, with r²SCAN+rVV10, the best at each charge that the defect held. A relaxation stops, often at its first step in the second functional, once it is predicted to gain under 4 meV more in the first or 8 meV in the second, and that gain is counted. One that runs out of steps may have up to 50 meV left. The size correction (after Kumagai and Oba) uses a static permittivity of 4.1 to 5.8 by axis. Of two sites it is on the one that is lowest at a charge of +1, by 0.02 eV in PBEsol. Its other charges were started only there, and on another site its levels may differ.", "Aligned by the mean electrostatic potential, HSE06's valence-band top lies 0.84 eV below r²SCAN+rVV10's, and its conduction-band bottom 0.44 eV above r²SCAN+rVV10's, whose gap is 4.84 eV with the supercell's settings. Unless it is said below, a deep level stays put while those edges move, so its depth changes by that edge's shift.", "The level (+1/−1) takes more than one electron at once (negative U), and there the charge 0 lies 0.26 eV higher.", "At a charge of +1, it has 4 O at 1.54 Å, where Si had 4 O at 1.62 Å. At a charge of −1, it has 3 O at 1.67 to 1.74 Å, where Si had 4 O at 1.62 Å (of which 1 O is now 2.09 Å away), and lies 0.5 Å off the site, and 2 O atoms have moved 0.7 to 0.8 Å off their sites.", "These energies put the crystal 56 meV per atom above its competing phases of other formulas, so it is taken as level with them, which narrows the chemical potentials' range or fixes them.", "At a charge of −1 the defect can capture a hole from the valence-band top, which frees 4.24 eV. The atoms then move, by 3.3 amu^½ Å in mass-weighted distance, and give 1.93 eV to phonons, so the emission peaks at 2.30 eV. Of that relaxation, 0.43 eV is the correction for the cell's size, mostly for the ions' polarisation beyond it. The motion and its forces are only those within the cell. By the forces that set off that motion, the phonons' mean energy is 70 meV, and so the Huang–Rhys factor is 28. That makes the band 0.87 eV wide at half its height in the cold, and 0.93 eV at 300 K. The two states' parabolas cross 0.69 eV up, which is the classical barrier to capture without light. Any error in HSE06's gap passes into these energies. This capture is at the level (0/−1), 4.24 eV above the valence-band top and 1.88 eV below the conduction-band bottom. That isn't among the levels above, since the state at a charge of 0 misses being stable by 0.26 eV where it comes nearest. In that state, with one unpaired electron and 89% of the atoms' spin on one P and two O, it has 4 O at 1.61 to 1.71 Å, where Si had 4 O at 1.62 Å, and lies 0.3 Å off the site. Stiff modes rule the phonons' mean energy, so the Huang–Rhys factor is a lower bound. The hole is taken from its band's edge, though by this method it first traps itself in this crystal, by 1.14 eV, which would lower the zero-phonon line by as much. In our tests in GaN, this method's emission peaks were 0.15 to 0.9 eV too low.", "O₂ is taken as no richer than at 1000 K and 1 bar, and all else is at 0 K. With the Fermi level less than 1.76 eV above the valence-band top its energy is below zero, so it would form until it had pushed the Fermi level back. No growth is in equilibrium with so unstable a crystal. Its own atoms' chemical potentials are on average 0.06 eV higher than those that are used, and one element's may be several times that, which would shift the formation energies, but not the levels.", "Only the nearest neighbours are listed, so longer bonds may be left out. HSE06 often makes so wide a gap too narrow, by a few tenths of an eV or, in the widest, by over 2 eV, so levels may lie further from one edge or both than is given, and one just inside the true gap may be missed. The edges' error also passes into the formation energies of charged states, and of those with a shallow or localised carrier."]}, "run_times": {"this_property": ["Our DFT code, r²SCAN single point (17 atoms, 60 k-points): 8 s on 4 vCPUs (AMD EPYC).", "Our DFT code, r²SCAN single point (17 atoms, 196 k-points): 7 s on 16 vCPUs (AMD EPYC).", "Our DFT code, r²SCAN single point with band energies, 2 runs (17 atoms): 7 s (60 k-points, bands at 132 k-points) and 7 s (108 k-points, bands at 4 k-points) on 16 vCPUs (AMD EPYC).", "Our DFT code, r²SCAN single point with band energies (17 atoms, 60 k-points, bands at 7 k-points): 7 s on 4 vCPUs (AMD EPYC).", "Our DFT code, HSE06 single point with band energies (17 atoms, 30 k-points, bands at 1 k-point): 54 s on 16 vCPUs (AMD EPYC).", "Our DFT code, r²SCAN DFPT Γ-point phonons, permittivity and Born charges with their ground state (17 atoms, 60 k-points, further k-points of its own for the field's response): 27 s on 16 vCPUs (AMD EPYC).", "pydefect, finite-size charge corrections, 10 runs: 2 to 4 s each on 4 vCPUs (AMD EPYC), summing to 25 s.", "Its runs, timed or not, include those on the perfect crystal, and any on an element, but not those behind its hull of competing phases."]}}